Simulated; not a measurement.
{"formula": "ZnF2", "space_group": "P4_2/mnm", "property": "spin–orbit splittings at the band edges", "method": {"name": "r²SCAN with spin–orbit coupling", "program": "dft", "known_error": "In our tests on 11 semiconductors with no atom heavier than tellurium, r²SCAN's split-off energies were typically 5% under the measured ones (in Carrier and Wei, arXiv:cond-mat/0403409), while its gaps are usually too narrow, and its spin splittings have had only one test against measurement (Sakano et al., arXiv:1205.3005)."}, "notes": ["The bands, and so the gap, were made self-consistent with spin–orbit coupling, with no atom moved.", "The crystal has an inversion, which with time reversal keeps every level twofold, so no band's spins are split.", "The remaining notes are on the crystal's structure and ground state.", "The gap of a halide in r²SCAN is typically 25 to 35% too narrow, by our tests."], "structure": {"cell": {"a": 4.703, "c": 3.127}, "sites": [["Zn", "2a", 0, 0, 0], ["F", "4f", 0.3032, 0.3032, 0]], "relaxed_in": "r²SCAN", "starting_structure": "a calculated one from the Open Quantum Materials Database"}, "values": {"r²SCAN_gap_without_the_coupling_eV": 4.28, "r²SCAN_gap_with_the_coupling_eV": 4.27, "valence_top_at": "Γ", "conduction_bottom_at": "Γ", "valence_spin_splitting_meV": 0, "valence_spin_splitting_coefficient_α_eV_Å": 0, "conduction_spin_splitting_meV": 0, "conduction_spin_splitting_coefficient_α_eV_Å": 0}, "measured": ["Measured: band gap 7.0 eV."], "ground_state": {"method": "r²SCAN", "program": "dft", "energy_above_hull_meV_per_atom": 0, "magnetic_order": "none"}, "notes_on_the_results": {"notes": ["Without the coupling, neither edge is a threefold level that lies clear of the other bands, so no split-off energy is given.", "The remaining notes are on the crystal's structure and ground state.", "The crystal's relaxation began in space group Pnnm with 6 atoms in the primitive cell, and ended within 0.03 Å of the higher symmetry of space group P4_2/mnm."]}, "run_times": {"this_property": ["r²SCAN+SOC single point with band energies (6 atoms, 128 k-points, with a search for the band edges over many further k-points): 5 s on 16 vCPUs (AMD EPYC)."]}}